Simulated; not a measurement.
{"formula": "Ta3Te2Se4", "space_group": "P-6m2", "property": "Bader charges", "method": {"name": "r²SCAN+rVV10, with Bader's analysis of the density", "program": "our DFT code", "known_error": "In our tests on over 100 crystals, our DFT code's and VASP's mean charges of an element differed by 0.01 e in the median, and by about 0.3 e at most, in perchlorates, where our DFT code's match a calculation with all the electrons."}, "notes": ["Sites are numbered by element in the order of the structure's list, and are given only where an element's atoms differ by 0.05 e or more.", "A Bader charge is not an oxidation state: in a salt it's usually smaller, and in an alloy it also counts how the atoms share the space.", "Our own script averages the atoms' charges, and gives any maximum of the density on a bond between two like atoms of a non-metal or metalloid to those atoms.", "Electrons between the atoms, as in an electride, count as an atom's unless the density has a maximum there.", "The values leave out spin–orbit coupling.", "The remaining notes are on the crystal's structure and ground state.", "The magnetic orders were compared without spin–orbit coupling, which is strong on Ta, and can change which is lowest.", "r²SCAN+rVV10 can give a metal moments that are too large, or that the real one lacks, and can choose the wrong order."], "caution": "The crystal's structure or ground state is in some doubt; see the notes after the results.", "structure": {"cell": {"a": 3.521, "c": 20.684}, "sites": [["Ta", "1a", 0, 0, 0], ["Ta", "2h", "1/3", "2/3", 0.3305], ["Te", "2h", "1/3", "2/3", 0.091], ["Se", "2g", 0, 0, 0.2509], ["Se", "2g", 0, 0, 0.41]], "relaxed_in": "r²SCAN+rVV10", "starting_structure": "a calculated one from the Alexandria database"}, "values": {"mean_charges_e": {"Ta": 1.52, "Te": -0.58, "Se": -0.85}, "charges_of_unlike_sites_e": {"Ta1": 1.23, "Ta2": 1.66}, "mean_basin_volumes_Å3": {"Ta": 14.7, "Te": 31.1, "Se": 28.9}}, "ground_state": {"method": "r²SCAN+rVV10", "program": "our DFT code", "energy_above_hull_meV_per_atom": 45, "magnetic_order": "ferromagnetic", "kind_of_order_is_decided_in_this_method": false}, "notes_on_the_results": {"notes": ["The remaining notes are on the crystal's structure and ground state.", "The crystal lies 45 meV per atom above another structure of this formula, one from our own calculations in space group C2/m.", "The magnetic order is undecided, since the lowest states are too close to rank with confidence.", "Spin–orbit coupling takes the ground state's density of states at the Fermi level from 0.47 to 0.66 per eV per atom. So large a change may come from a sharp peak, and is then unreliable."]}, "run_times": {"this_property": ["Our DFT code, r²SCAN+rVV10 single point with Bader charges (9 atoms, 784 k-points, spin-polarised): 61 s on 16 vCPUs (AMD EPYC)."]}}